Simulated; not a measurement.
{"formula": "ZnNiP4O12", "space_group": "C2/c", "property": "band gap", "method": {"name": "HSE06, without phonons or spin–orbit coupling", "program": "dft", "known_error": "In our tests on 44 magnetic insulators of 3d metals, HSE06 missed the measured gap, mostly an edge of absorption, by 0.7 eV on average, and was usually too wide."}, "notes": ["Excitations within a partly filled d shell can absorb light far below this gap.", "Coordinates of k are in the reciprocal axes of the conventional cell.", "The remaining notes are on the crystal's structure and ground state.", "r²SCAN+U can choose the wrong magnetic order, or give one to a crystal that really has none."], "structure": {"cell": {"a": 11.695, "b": 8.265, "c": 9.898, "beta": 118.53}, "sites": [["Zn", "4e", 0, 0.5514, 0.25], ["Ni", "4c", 0.25, 0.25, 0], ["P", "8f", 0.01, 0.2374, 0.4777], ["P", "8f", 0.1966, 0.0071, 0.6981], ["O", "8f", 0.034, 0.3808, 0.4074], ["O", "8f", 0.0498, 0.2563, 0.9174], ["O", "8f", 0.0749, 0.1093, 0.1536], ["O", "8f", 0.1447, 0.1433, 0.5677], ["O", "8f", 0.2019, 0.4148, 0.8232], ["O", "8f", 0.2344, 0.0749, 0.8508]], "relaxed_in": "r²SCAN+U (U = 2.4 eV on Ni)", "starting_structure": "a calculated one from the Materials Project"}, "values": {"band_gap_eV": 6.14, "gap_type": "indirect, but nearly direct", "valence_top_at": "Γ", "conduction_bottom_at": "zone-boundary point k = (1, 0, −0.5)", "least_direct_gap_eV": 6.15, "least_direct_gap_at": "zone-boundary point k = (1, 0, 0)", "sizes_of_the_largest_moments_within_atomic_spheres_μB": {"Ni": 1.75}}, "ground_state": {"method": "r²SCAN+U", "program": "dft", "energy_above_hull_meV_per_atom": 1, "band_gap_eV": 4.9, "magnetic_order": "antiferromagnetic"}, "run_times": {"this_property": ["HSE06 single point with band energies (36 atoms, 16 k-points, bands at 1 k-point, spin-polarised): 71 s on 16 vCPUs (AMD EPYC)."]}}